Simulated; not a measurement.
{"formula": "LiBaTmCl6", "space_group": "P-31c", "property": "refractive index and optical absorption", "method": {"name": "r²SCAN+rVV10 by independent particles, moved to HSE06's gap, without excitons, local fields, phonons or spin–orbit coupling", "program": "our DFT code", "known_error": "We have no test with 4f electrons held in the core, and in our tests on 54 other crystals with direct gaps over 1.2 eV, it missed the refractive index measured below the gap by 3% on average."}, "notes": ["The 4f electrons of Tm are held in the core, so every transition from or to them is missing, and the real crystal can absorb light below these onsets.", "The onsets rest on HSE06's gap, which is too narrow in such halides, and leave out excitons, which lower a real edge and so take back part of that error. In our tests on five, that gap lay from 1.5 eV under the measured edge of absorption to 0.3 above it.", "The remaining notes are on the crystal's structure and ground state.", "Tm is calculated as trivalent, with its 4f electrons held in the core, so their moment and levels are left out. Its PAW file is pslibrary's, regenerated with an added f projector that was set by agreement with VASP.", "Tm's empty 4f level may really lie below the conduction band, and narrow the gap.", "The gap in r²SCAN+rVV10 is usually too narrow, unless a real 4f level lies inside it."], "structure": {"cell": {"a": 6.663, "c": 13.189}, "sites": [["Li", "2c", "1/3", "2/3", 0.25], ["Ba", "2b", 0, 0, 0], ["Tm", "2d", "2/3", "1/3", 0.25], ["Cl", "12i", -0.0034, 0.3685, 0.6378]], "relaxed_in": "r²SCAN+rVV10", "starting_structure": "a calculated one from the Alexandria database"}, "values": {"refractive_index_at_long_wavelengths": 1.69, "electronic_permittivity": 2.87, "refractive_index_at_589_nm": 1.72, "birefringence_at_long_wavelengths": 0.0, "birefringence_at_589_nm": 0.0, "abbe_number": 45, "onset_of_direct_absorption_at_1_per_μm_eV": 7.02, "onset_above_band_gap_eV": 0.1, "onset_of_direct_absorption_at_10_per_μm_eV": 7.2, "direct_absorption_at_589_nm_per_μm": 0, "efficiency_of_an_ideal_solar_cell_0.5_μm_thick_by_direct_absorption_percent": 0.0}, "ground_state": {"method": "r²SCAN+rVV10", "program": "our DFT code", "energy_above_hull_meV_per_atom": 36, "magnetic_order_without_4f_moments": "none"}, "notes_on_the_results": {"notes": ["Every transition is moved up by 0.90 eV, which makes the least direct gap 6.94 eV, as in HSE06. That is also its band gap, to within 0.02 eV.", "The transition across r²SCAN+rVV10's least direct gap, at M, is forbidden or nearly so: its Kane energy 2|p|²/m is under 0.01 eV. The first transition at that point whose mean Kane energy is 1 eV or more lies 0.33 eV higher.", "Up to 14 eV, the mean ε₂, smoothed by 0.1 eV, has peaks of 4.7 at 7.6 eV and 4.5 at 9.7 eV."]}, "run_times": {"this_property": ["Our DFT code, HSE06 single point with band energies (18 atoms, 12 k-points, bands at 5 k-points): 97 s on 16 vCPUs (AMD EPYC).", "Our DFT code, r²SCAN+rVV10 single point with independent-particle optics (18 atoms, 48 k-points, 184 bands, k·p interpolation between the k-points): 52 s on 4 vCPUs (AMD EPYC).", "Our DFT code, r²SCAN+rVV10 single point with independent-particle optics (18 atoms, 48 k-points, 1 k-point for the optics, 76 empty bands): 27 s on 4 vCPUs (AMD EPYC).", "Together these used 31 vCPU-minutes."]}}